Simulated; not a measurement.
{"title": "On LaCl₃(10-10), one La atom takes 2 hfac in exchange for the surface's halide", "sort": "ligand exchange", "process": "A model of a step in thermal atomic layer etching. Materials and reagents are varied systematically, so this pair needn't be a known or workable etch.", "surface": "LaCl₃(10-10). The reacting atom is one of the top La atoms, chosen for its low coordination. It starts with 8 Cl as neighbours, of which no Cl is terminal.", "notation": "Each energy is that of its equation's right side less the left, so it's negative where energy is released. What isn't in square brackets is a gas. hfac is hexafluoroacetylacetonate.", "series": [{"series": "On chlorides, heavier halides and chlorinated surfaces, a metal atom takes 2 hfac in exchange for the surface's halide", "what_changes": "the surface", "here": "LaCl₃(10-10)"}, {"series": "On LaCl₃(10-10), one La atom takes 2 of an anionic ligand in exchange for the surface's halide", "what_changes": "the ligand", "here": "hfac"}, {"series": "On LaCl₃(10-10), one La atom takes one hfac after another", "what_changes": "their number", "here": 2}], "method": {"slab": "The slab was cut from the crystal, at r²SCAN+rVV10's lattice, as a stoichiometric and nonpolar one whose ending the learned potential PET-MAD chose. Both its sides were relaxed in r²SCAN+rVV10 before its lowest atoms were held. For this record DFT relaxed all but the 24 held atoms of the slab's 96 (La₂₄Cl₇₂), in a periodic cell of 14.92 by 15.09 Å at 60° (1.96 nm²) that is 32.5 Å high.", "dft": "Plane-wave PAW DFT in our DFT code, with a cutoff of 570 eV (around which the plane waves fade out), the Γ point alone, Gaussian smearing of 0.02 eV and a dipole correction. Each gas is one molecule in a box, at the same cutoff. Structures were converged on r²SCAN+rVV10's own forces, to 0.03 eV/Å unless a doubt says otherwise, by our optimiser, in which a learned potential only chooses the next point. Each energy is then a single point with a search for lower electronic states, magnetic ones included. The values in HSE06-D3(BJ), rev-vdW-DF2, RPBE and ωB97M-V are such single points on r²SCAN+rVV10's structures, and not those methods' own minima or saddles. RPBE has no dispersion term, so can put a state that dispersion binds, as it does a large adsorbed molecule, far too high.", "search": "Each changed surface was searched with the potential PET-MAD-S 1.6, learned from r²SCAN without spin, with D3(BJ) added, in 144 to 480 relaxations from random starts, short hot dynamics, ligands placed anew and hops of anions. Only forms in which every ligand is whole and bonded to the reacting atom, and no other metal atom has moved by over 1.6 Å, were counted. Those counts include a deeper search, from new starts and with more moves of anions, for the surface with 2 hfac on its La atom and 2 Cl fewer and the surface without its La atom and 3 Cl. The vacancy was also searched without the limit on moves, which gained 0.1 eV at most. Molecules' shapes and spins were searched with the learned potential OrbMol-v2. DFT relaxed the lowest one or few of each, and its own lowest is given. A lower form may exist.", "crystal": "The bulk crystal is LaCl₃ in the space group P6_3/m, relaxed in r²SCAN+rVV10, with a 4×4×5 mesh of k-points."}, "known_errors": ["This sort missed our check against the temperatures at which chlorosilanes and TiCl₄ begin to etch fluoride powders, which tests only an order. Over 17 cases, the energy of an atom's whole removal from one flat face in r²SCAN+rVV10 put 28 of 38 like pairs (74%) in the measured order, where the mark was 75% and chance gives 50%. Those cases rest on seven slabs, and no other ligand or sort of surface was tested.", "A search with twice the effort and another seed led DFT to a form of one of the changed surfaces over 0.1 eV lower in 11 of 46 repeated cases (by up to 1.33 eV). Those repeats were made without any deeper search. On halides, slabs with 1.5 to 2.1 times the atoms changed 12 cases' energies by 0.076 eV on average (2.1% of their mean size), and by at most 0.22. VASP, on the same structures and where it found the same total moments, changed 26 cases' energies by 0.035 eV on average (1.3% of their mean size), and by at most 0.18. A finer k-mesh changed 24 cases' energies by 0.007 eV on average (0.2% of their mean size), and by at most 0.08.", "With two or more ligands on the atom, one search alone can miss a far lower form. ", "Molecules and crystals passed our check of the changes between like cases, against measured or tabulated enthalpies, which include the vibrations that these energies lack. r²SCAN+rVV10's mean errors, with their shares of the enthalpies' mean size, were 0.17 eV (5%) for 19 sublimations of halides, 0.10 eV (9%) for 13 gaseous dimers and adducts, 0.31 eV (33%) for 9 gas reactions that each exchange two to four F for Cl (half of it from InF₃ alone) and 0.33 eV (35%) for 4 reactions that form gaseous acetylacetonates. In the first two groups its values mostly lie above the enthalpies. On r²SCAN+rVV10's structures the four shares were 4, 8, 50 and 52% in HSE06-D3(BJ); 11, 10, 39 and 46% in rev-vdW-DF2; 43, 42, 41 and 53% in RPBE; 4, 5, 35 and 24% in ωB97M-V.", "Energies are electronic ones, extrapolated to no smearing, with no zero-point, thermal or entropy terms and no spin–orbit coupling. They hold for this slab and coverage, and the slab's size wasn't varied for this case.", "These are differences between minima. No barrier was calculated, nor any decomposition of the ligands, and each gas is the one written molecule, though some would condense or form larger ones."], "values": [{"quantity": "energy to take up the last ligand from its acid", "definition": "[the surface with 1 hfac on its La atom and 1 Cl fewer] + Hhfac → [the surface with 2 hfac on its La atom and 2 Cl fewer] + HCl", "eV": {"r²SCAN+rVV10": -0.33, "HSE06-D3(BJ)": 0.02, "rev-vdW-DF2": -0.15, "RPBE": 0.95, "ωB97M-V": -0.43}, "agreement": "The 4 methods with dispersion lie on both sides of zero, and span 0.45 eV, or 136% of r²SCAN+rVV10's value. RPBE, without dispersion, has the opposite sign to r²SCAN+rVV10."}, {"quantity": "energy for the atom to leave with its ligands", "definition": "[the surface with 2 hfac on its La atom and 2 Cl fewer] → [the surface without its La atom and 3 Cl] + LaCl(hfac)₂", "eV": {"r²SCAN+rVV10": 4.45, "HSE06-D3(BJ)": 4.23, "rev-vdW-DF2": 3.81, "RPBE": 0.23, "ωB97M-V": 4.9}, "agreement": "The 4 methods with dispersion agree on the sign, and span 1.09 eV, or 24% of r²SCAN+rVV10's value. RPBE, without dispersion, has the same sign as r²SCAN+rVV10."}, {"quantity": "energy for the atom to leave as its plain halide", "definition": "[the starting surface] → [the surface without its La atom and 3 Cl] + LaCl₃", "eV": {"r²SCAN+rVV10": 4.93, "HSE06-D3(BJ)": 5.1, "rev-vdW-DF2": 4.51, "RPBE": 2.21, "ωB97M-V": 5.44}, "agreement": "The 4 methods with dispersion agree on the sign, and span 0.93 eV, or 19% of r²SCAN+rVV10's value. RPBE, without dispersion, has the same sign as r²SCAN+rVV10."}, {"quantity": "energy of the whole removal from this site", "definition": "[the starting surface] + 2 Hhfac → [the surface without its La atom and 3 Cl] + LaCl(hfac)₂ + 2 HCl", "eV": {"r²SCAN+rVV10": 3.93, "HSE06-D3(BJ)": 4.12, "rev-vdW-DF2": 3.53, "RPBE": 1.53, "ωB97M-V": 4.26}, "agreement": "The 4 methods with dispersion agree on the sign, and span 0.73 eV, or 19% of r²SCAN+rVV10's value. RPBE, without dispersion, has the same sign as r²SCAN+rVV10."}, {"quantity": "energy of the whole removal from the bulk crystal", "definition": "[one La atom's share of the bulk crystal] + 2 Hhfac → LaCl(hfac)₂ + 2 HCl", "eV": {"r²SCAN+rVV10": 2.49, "HSE06-D3(BJ)": 2.68, "rev-vdW-DF2": 2.21, "RPBE": 0.82, "ωB97M-V": 2.62}, "agreement": "The 4 methods with dispersion agree on the sign, and span 0.47 eV, or 19% of r²SCAN+rVV10's value. RPBE, without dispersion, has the same sign as r²SCAN+rVV10."}], "notes": ["With 2 hfac, a ligand is mainly bonded to a neighbouring La atom."], "states": {"about": "All of these are r²SCAN+rVV10's, unless a key names another method. An atom's number is its place in the cell, and a bonded neighbour is any atom within about 1.3 times the sum of the covalent radii. A slab's gap and edges are those of the whole thin slab at its k-points, surface states and underside included, so they aren't the material's own. Where a molecule has no bound empty level, its LUMO is a state of its box. The dipole is the whole cell's, and is positive where its positive end is on top. Numbers differ from state to state. Positions are those of the reacting atom, its ligands and their bonded neighbours, or of the atoms around a vacancy, with the vacuum along +z.", "each": [{"state": "the starting surface", "formula": "La₂₄Cl₇₂", "bonded_neighbours_Å": {"La22": "8 Cl at 2.87 to 3.00"}, "bonds_that_tie_it_to_the_surface_Å": {"La22": [2.87, 2.87, 2.89, 2.93, 2.95, 2.95, 3.0, 3.0]}, "bader_charges_e": {"La22": 2.14}, "gap_eV": {"r²SCAN+rVV10": 4.34, "HSE06-D3(BJ)": 5.71}, "band_edges_from_the_vacuum_eV": {"r²SCAN+rVV10": {"highest_filled": -8.01, "lowest_empty": -3.68}, "HSE06-D3(BJ)": {"highest_filled": -8.57, "lowest_empty": -2.87}}, "dipole_e_Å": -0.01, "positions_Å": "La22 11.19 1.09 16.20; Cl56 10.42 -1.09 14.37; Cl57 13.23 -1.09 16.48; Cl65 12.98 1.09 13.88; Cl75 10.42 3.28 14.37; Cl76 13.23 3.28 16.48; Cl77 8.31 1.09 15.90; Cl85 10.32 -1.09 17.85; Cl89 10.31 3.28 17.85"}, {"state": "the surface with 1 hfac on its La atom and 1 Cl fewer", "formula": "La₂₄C₅HO₂Cl₇₁F₆", "other_starts_relaxed_by_dft_lie_higher_by_eV": [0.04, 0.05, 0.14], "bonded_neighbours_Å": {"La22": "O96 2.35, Cl85 2.90, Cl77 2.90, Cl57 2.91, Cl56 2.94, Cl65 2.94, Cl75 2.97, Cl76 3.06"}, "bonds_that_tie_it_to_the_surface_Å": {"La22": [2.9, 2.9, 2.91, 2.94, 2.94, 2.97, 3.06]}, "ligands'_bonds_to_metal_atoms_Å": ["hfac: O96–La22 2.35, O108–La20 2.35"], "rise_from_its_starting_place_Å": 0.05, "bader_charges_e": {"La22": 2.18, "O96": -1.24, "O108": -1.24, "sum over the ligands": -0.76}, "gap_eV": {"r²SCAN+rVV10": 3.33, "HSE06-D3(BJ)": 4.17}, "dipole_e_Å": 0.18}, {"state": "the surface with 2 hfac on its La atom and 2 Cl fewer", "formula": "La₂₄C₁₀H₂O₄Cl₇₀F₁₂", "other_starts_relaxed_by_dft_lie_higher_by_eV": [0.04, 0.1, 0.11], "bonded_neighbours_Å": {"La22": "O121 2.40, O109 2.59, O95 2.84, Cl76 2.92, Cl57 2.95, Cl56 2.96, Cl65 2.98, Cl74 2.99, Cl75 3.06"}, "bonds_that_tie_it_to_the_surface_Å": {"La22": [2.92, 2.95, 2.96, 2.98, 2.99, 3.06]}, "ligands'_bonds_to_metal_atoms_Å": ["hfac: O95–La14 2.56, O95–La22 2.84, O107–La14 2.41", "hfac: O109–La22 2.59, F112–La20 2.71, O121–La22 2.40"], "rise_from_its_starting_place_Å": 0.16, "bader_charges_e": {"La22": 2.22, "O95": -1.25, "O107": -1.2, "O109": -1.23, "O121": -1.22, "sum over the ligands": -1.58}, "gap_eV": {"r²SCAN+rVV10": 3.11, "HSE06-D3(BJ)": 3.97}, "band_edges_from_the_vacuum_eV": {"r²SCAN+rVV10": {"highest_filled": -7.35, "lowest_empty": -4.25}, "HSE06-D3(BJ)": {"highest_filled": -7.84, "lowest_empty": -3.87}}, "dipole_e_Å": 0.44, "positions_Å": "La14 11.24 -3.35 16.26; La20 11.19 5.59 16.17; La22 11.20 1.03 16.36; Cl56 10.41 -1.10 14.47; Cl57 13.22 -1.12 16.41; Cl65 12.92 1.13 13.93; Cl74 10.40 3.29 14.56; Cl75 13.17 3.37 16.52; Cl76 8.31 1.09 15.95; O95 10.33 -1.36 17.61; C96 10.08 -1.40 18.86; C97 8.98 -0.42 19.30; F98 9.25 0.81 18.80; F99 8.87 -0.30 20.62; F100 7.80 -0.80 18.81; C101 10.68 -2.17 19.85; C102 11.78 -2.99 19.58; C103 12.55 -3.61 20.76; F104 13.86 -3.56 20.56; F105 12.27 -2.99 21.92; F106 12.18 -4.90 20.89; O107 12.23 -3.30 18.46; H108 10.36 -2.03 20.87; O109 10.64 3.05 17.89; C110 10.94 3.27 19.09; C111 10.64 4.71 19.52; F112 11.59 5.48 18.85; F113 9.45 5.12 19.10; F114 10.77 4.97 20.80; C115 11.60 2.48 20.02; C116 12.17 1.26 19.67; C117 12.95 0.51 20.78; F118 12.09 0.14 21.75; F119 13.55 -0.57 20.31; F120 13.87 1.31 21.33; O121 12.11 0.70 18.56; H122 11.76 2.87 21.02"}, {"state": "Hhfac", "formula": "C₅H₂O₂F₆", "bonded_neighbours_Å": {"H1": "O14 1.01"}, "bader_charges_e": {"H1": 0.65, "O14": -1.16}}, {"state": "HCl", "formula": "HCl", "bonded_neighbours_Å": {"H1": "Cl2 1.28"}, "bader_charges_e": {"H1": 0.29, "Cl2": -0.29}}, {"state": "the surface without its La atom and 3 Cl", "formula": "La₂₃Cl₆₉", "other_starts_relaxed_by_dft_lie_higher_by_eV": [0.01, 0.19, 0.56], "bonded_neighbours_Å": {"Cl55": "La13 2.77, La14 2.88", "Cl73": "La21 2.77, La20 2.88", "Cl63": "La17 2.80, La16 2.80", "Cl85": "La20 2.76, La16 2.98", "Cl81": "La14 2.76, La17 2.98", "La14": "Cl81 2.76, Cl54 2.85, Cl55 2.88, Cl59 2.89, Cl82 2.90, Cl56 2.90, Cl76 2.94", "La20": "Cl85 2.76, Cl61 2.85, Cl73 2.88, Cl84 2.89, Cl68 2.89, Cl70 2.90, Cl69 2.93", "La16": "9 Cl at 2.80 to 3.09"}, "gap_eV": {"r²SCAN+rVV10": 4.16, "HSE06-D3(BJ)": 5.48}, "dipole_e_Å": 0.16, "positions_Å": "La14 18.58 9.74 15.98; La16 22.20 16.32 14.21; La20 18.58 18.67 15.98; Cl55 17.50 12.23 15.02; Cl63 20.38 14.20 14.05; Cl73 17.50 16.18 15.02; Cl81 20.50 11.62 16.61; Cl85 20.50 16.79 16.61"}, {"state": "LaCl(hfac)₂", "formula": "LaC₁₀H₂O₄ClF₁₂", "bonded_neighbours_Å": {"La1": "O3 2.39, O29 2.39, O15 2.40, O17 2.40, Cl2 2.60"}, "bader_charges_e": {"La1": 2.24, "Cl2": -0.71, "O3": -1.23, "O15": -1.23, "O17": -1.23, "O29": -1.23}, "homo_lumo_gap_eV": {"r²SCAN+rVV10": 3.27, "HSE06-D3(BJ)": 4.12}, "positions_Å": "La1 8.74 10.74 10.22; Cl2 6.45 10.18 9.12; O3 8.93 13.02 10.93; C4 8.96 13.64 12.02; C5 9.12 15.16 11.86; F6 8.12 15.65 11.12; F7 10.27 15.43 11.24; F8 9.12 15.81 13.03; C9 8.87 13.10 13.30; C10 8.72 11.73 13.50; C11 8.63 11.19 14.94; F12 7.49 10.50 15.09; F13 8.67 12.16 15.86; F14 9.65 10.35 15.17; O15 8.66 10.84 12.61; H16 8.91 13.76 14.16; O17 10.23 8.87 10.35; C18 11.30 8.51 9.79; C19 11.85 7.17 10.31; F20 10.94 6.21 10.12; F21 12.10 7.25 11.62; F22 12.98 6.80 9.69; C23 12.01 9.19 8.80; C24 11.56 10.41 8.30; C25 12.37 11.12 7.21; F26 11.61 11.33 6.13; F27 13.45 10.42 6.83; F28 12.79 12.31 7.66; O29 10.52 11.04 8.65; H30 12.92 8.77 8.41"}, {"state": "LaCl₃", "formula": "LaCl₃", "bonded_neighbours_Å": {"La1": "Cl3 2.58, Cl4 2.58, Cl2 2.58"}, "bader_charges_e": {"La1": 2.07, "Cl4": -0.69}}]}, "run_times": ["r²SCAN+rVV10 relaxation in our DFT code, with the learned potential PET-MAD choosing the steps, 17 runs (92 to 122 atoms): 38 to 880 s each on 16 vCPUs (AMD EPYC, Intel Xeon).", "r²SCAN+rVV10 single point in our DFT code, with a search for lower electronic states, 17 runs (92 to 122 atoms): 76 to 405 s each on 16 vCPUs (AMD EPYC, Intel Xeon, Intel Xeon 6975P-C).", "search for low forms with the learned potential PET-MAD and D3(BJ), 7 runs (92 to 122 atoms): 737 to 3,272 s each on 16 vCPUs (AMD EPYC, Intel Xeon).", "search for low forms with the learned potential PET-MAD and D3(BJ) (96 atoms): 1,406 s on 32 vCPUs (AMD EPYC).", "rev-vdW-DF2 single point in our DFT code, with a search for lower electronic states, 5 runs (92 to 122 atoms): 58 to 179 s each on 16 vCPUs (AMD EPYC, Intel Xeon).", "RPBE single point in our DFT code, with a search for lower electronic states, 5 runs (92 to 122 atoms): 40 to 110 s each on 16 vCPUs (AMD EPYC, Intel Xeon).", "HSE06-D3(BJ) single point in our DFT code, with a search for lower electronic states, 3 runs (92 to 96 atoms): 18 to 22 s each on one H200.", "ωB97M-V single point in our DFT code, with a search for lower electronic states, 3 runs (96 to 122 atoms): 46 to 95 s each on one H100.", "HSE06-D3(BJ) single point in our DFT code, with a search for lower electronic states, 2 runs (109 to 122 atoms): 21 to 24 s each on one H100.", "search for a molecule's low forms with the learned potential OrbMol-v2, 4 runs (2 to 30 atoms): 9 to 141 s each on 8 vCPUs (AMD EPYC, Intel Xeon).", "r²SCAN+rVV10 relaxation of a molecule in our DFT code, with the learned potential OrbMol-v2 choosing the steps, 4 runs (2 to 30 atoms): 13 to 115 s each on 16 vCPUs (AMD EPYC, Intel Xeon).", "r²SCAN+rVV10 single point of a molecule in our DFT code, with a search for lower electronic states, 2 runs (15 to 30 atoms): 29 to 349 s each on 16 vCPUs (AMD EPYC, Intel Xeon).", "rev-vdW-DF2 single point of a molecule in our DFT code, with a search for lower electronic states, 2 runs (15 to 30 atoms): 20 to 56 s each on 16 vCPUs (AMD EPYC).", "RPBE single point of a molecule in our DFT code, with a search for lower electronic states, 2 runs (15 to 30 atoms): 13 to 219 s each on 16 vCPUs (AMD EPYC, Intel Xeon).", "HSE06-D3(BJ) single point of a molecule in our DFT code, with a search for lower electronic states (15 atoms): 19 s on one H200.", "ωB97M-V single point of a molecule in our DFT code, with a search for lower electronic states (15 atoms): 22 s on one H200.", "r²SCAN+rVV10 single point of a molecule in our DFT code, with a search for lower electronic states, 2 runs (2 to 4 atoms): 37 to 38 s each on 8 vCPUs (AMD EPYC).", "rev-vdW-DF2 single point of a molecule in our DFT code, with a search for lower electronic states, 2 runs (2 to 4 atoms): 21 to 26 s each on 8 vCPUs (AMD EPYC).", "RPBE single point of a molecule in our DFT code, with a search for lower electronic states, 2 runs (2 to 4 atoms): 9 to 13 s each on 8 vCPUs (AMD EPYC).", "HSE06-D3(BJ) single point of a molecule in our DFT code, with a search for lower electronic states, 2 runs (2 to 4 atoms): 17 to 31 s each on 8 vCPUs (AMD EPYC).", "ωB97M-V single point of a molecule in our DFT code, with a search for lower electronic states, 2 runs (2 to 4 atoms): 60 to 78 s each on 8 vCPUs (AMD EPYC).", "ωB97M-V single point in our DFT code, with a search for lower electronic states, 2 runs (92 atoms): 45 to 48 s each on one H200.", "HSE06-D3(BJ) single point of a molecule in our DFT code, with a search for lower electronic states (30 atoms): 120 s on 16 vCPUs (AMD EPYC).", "a run of our DFT code that needed more memory (30 atoms): 146 s on 16 vCPUs (Intel Xeon).", "ωB97M-V single point of a molecule in our DFT code, with a search for lower electronic states (30 atoms): 46 s on one H100.", "r²SCAN+rVV10 single point of the bulk crystal in our DFT code, with a search for lower electronic states (8 atoms): 7 s on 16 vCPUs (AMD EPYC).", "rev-vdW-DF2 single point of the bulk crystal in our DFT code, with a search for lower electronic states (8 atoms): 5 s on 16 vCPUs (AMD EPYC).", "RPBE single point of the bulk crystal in our DFT code, with a search for lower electronic states (8 atoms): 5 s on 16 vCPUs (AMD EPYC).", "HSE06-D3(BJ) single point of the bulk crystal in our DFT code, with a search for lower electronic states (8 atoms): 97 s on 16 vCPUs (AMD EPYC).", "ωB97M-V single point of the bulk crystal in our DFT code, with a search for lower electronic states (8 atoms): 18 s on one H200."]}